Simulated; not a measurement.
{"material": "amorphous Sn₇₁Zn₂₉ oxide", "family": "amorphous oxide semiconductors", "design": {"base": "Sn", "second": "Zn", "second_percent": 29, "third": null, "third_percent": 0, "fourth": null, "fourth_percent": 0}, "nominal_atomic_percent": {"O": 63.1, "Sn": 26.2, "Zn": 10.7}, "method": "One cell of this glass, which learned potentials quenched from the melt and DFT then relaxed. One cell's values scatter about the glass's. Springs kept the hot anions from pairing. So fast a quench leaves more disorder than a real glass has, and the composition may really crystallise or unmix. VASP then calculated the cells in r²SCAN+rVV10 at one k-point, without spin. A cell counts as relaxed if no force is over 0.15 eV/Å. A learned potential proposes how the ions follow a strain or a field, and directions in which it slides are pinned. That can leave one cell's modulus a fifth too high. The moduli are Voigt's averages, an upper bound. Neighbours are counted within 1.32 times the cation's usual distance to its three nearest anions, and their means are over the cations. The mean bond length averages each kind of bond's median. The formation energy is from the elements' crystals and molecules, whose runs had their own cutoff and k-meshes, with no correction. The electrons' responses are plain r²SCAN's. ε∞ is from our DFT code, by perturbation theory on a 3×3×3 mesh, with the cells as VASP had relaxed them. The ions' part of κ is VASP's, with Born charges from a finite field at one k-point. The spectrum is VASP's, of independent electrons on a 3×3×3 mesh, with the empty bands raised by HSE06's shift. Tauc's line is fitted where α is 30,000 to 200,000 per cm, and no gap is given where it ends well below the cells' lowest transitions. The index is at 633 nm, from our DFT code's ε∞, with that spectrum's dispersion.", "check_against_measurements": {"summary": "Against measurements on dense films and bulk glasses of oxides and oxynitrides, this method's mean error, and its root-mean-square error in a change, were: density 1% low and 5% (45 cases); Young's modulus 18% low and 21% (29 cases); index 1% high and 3% (34 cases); dielectric constant κ 3% low and 37% (76 cases); Tauc gap 13% low and 23% (31 cases, and 1 with no value). Over amorphous materials of all sorts, they were 1% high and 2% for 50 bond lengths, and 1% high and 13% for 53 coordination numbers. No formation energy or thermal conductivity was compared. Those cases had ε∞ from VASP's finite field at one k-point, so the index and κ with our DFT code's ε∞ haven't been compared with measurements.", "properties": {"density": {"bar": "met", "least_change_taken_as_resolved": "12%"}, "Young's modulus": {"bar": "missed, with an error in a change of 21% (23% among films), against a bar of 11% and 64% for predicting no change", "least_change_taken_as_resolved": "26%"}, "refractive index": {"bar": "missed, with an error in a change of 4.1% among films, against a bar of 3.5% and 19% for predicting no change", "least_change_taken_as_resolved": "7%"}, "dielectric constant κ": {"bar": "missed, with an error in a change of 37% (45% among films), against a bar of 15% and 90% for predicting no change", "least_change_taken_as_resolved": "57%"}, "mean bond length": {"bar": "missed, with an error in a change of 2.7% among films, against a bar of 2% and 22% for predicting no change", "least_change_taken_as_resolved": "4%"}, "mean coordination number": {"bar": "missed, with an error in a change of 13% (15% among films), against a bar of 10% and 69% for predicting no change", "least_change_taken_as_resolved": "17%"}}}, "atoms_in_the_cell": {"O": 63, "Sn": 26, "Zn": 11}, "density_g_per_cm3": 6.436, "youngs_modulus_gpa": 124.109, "mean_coordination": 5.541, "mean_bond_length_angstrom": 2.064, "formation_energy_ev_per_atom": -1.706, "static_dielectric_constant": 14.587, "refractive_index": 2.157, "bulk_modulus_gpa": 122.262, "shear_modulus_gpa": 46.629, "electronic_dielectric_constant": 4.386, "hse06_gap_between_levels_at_gamma_ev": 1.81, "failures": [], "structure_from_the_learned_potential": {"cubic_cell_side_angstrom": 10.759, "positions_angstrom": {"O": [[0.432, 7.074, 1.506], [1.137, 9.674, 2.329], [5.907, 1.92, 2.79], [4.743, 10.375, 5.773], [7.149, 1.875, 10.367], [0.11, 7.752, 7.548], [3.921, 4.542, 4.422], [3.223, 1.177, 8.185], [8.416, 7.326, 1.305], [8.262, 10.037, 9.77], [0.068, 4.091, 1.966], [8.214, 7.572, 8.211], [6.761, 9.33, 4.081], [6.808, 6.511, 5.875], [3.908, 8.984, 3.014], [5.543, 4.477, 1.265], [8.157, 4.74, 1.631], [2.708, 3.148, 6.415], [8.527, 2.117, 7.998], [4.679, 5.22, 7.568], [4.211, 7.301, 5.416], [3.217, 0.582, 1.152], [1.329, 1.989, 10.504], [7.887, 4.837, 7.559], [2.427, 8.389, 0.385], [10.317, 8.532, 10.09], [3.184, 6.144, 2.251], [8.776, 6.198, 4.022], [0.416, 1.958, 6.508], [9.181, 3.238, 5.074], [10.134, 5.394, 6.403], [8.733, 10.171, 6.659], [1.964, 5.156, 0.04], [7.276, 1.151, 5.097], [10.422, 5.702, 9.861], [6.805, 5.426, 9.772], [5.577, 2.538, 6.76], [1.743, 10.517, 5.09], [9.404, 3.136, 10.265], [6.19, 6.802, 2.969], [9.177, 9.505, 2.812], [5.504, 7.635, 0.632], [1.062, 3.479, 4.526], [4.098, 3.182, 9.818], [1.936, 5.86, 6.409], [10.062, 0.289, 0.67], [4.489, 10.15, 9.828], [9.966, 8.438, 5.038], [2.72, 6.969, 9.124], [1.017, 1.506, 2.975], [6.273, 10.591, 7.906], [1.772, 8.114, 4.34], [5.119, 7.797, 8.238], [6.57, 4.218, 4.562], [10.527, 0.227, 8.643], [6.976, 10.018, 1.354], [8.563, 1.919, 2.334], [1.1, 3.579, 8.531], [9.885, 0.822, 4.495], [2.925, 8.907, 7.061], [2.907, 3.383, 2.004], [3.796, 1.662, 4.304], [0.621, 5.902, 3.846]], "Sn": [[5.676, 2.379, 4.78], [6.566, 6.411, 7.992], [1.985, 1.717, 5.056], [4.365, 10.209, 7.791], [5.801, 8.727, 2.358], [9.103, 1.212, 9.786], [0.056, 9.901, 3.994], [0.45, 3.877, 10.452], [0.464, 7.029, 5.617], [1.23, 0.598, 1.198], [4.113, 3.241, 7.803], [2.194, 7.913, 2.291], [6.793, 6.051, 0.951], [9.755, 5.869, 2.271], [3.382, 9.173, 5.022], [2.222, 4.734, 3.367], [3.725, 4.529, 0.6], [1.046, 7.146, 10.228], [10.091, 2.613, 3.304], [0.886, 4.037, 6.631], [9.045, 1.395, 6.249], [5.35, 5.887, 4.528], [9.536, 9.17, 8.228], [8.213, 4.948, 5.538], [3.477, 6.886, 7.321], [8.992, 9.233, 0.808]], "Zn": [[6.402, 0.015, 9.908], [3.598, 1.235, 10.167], [9.531, 6.139, 8.239], [7.136, 2.893, 1.432], [8.229, 8.079, 4.13], [1.218, 1.485, 8.37], [4.117, 8.191, 10.124], [7.639, 0.373, 3.125], [6.777, 10.188, 6.039], [4.039, 1.767, 2.37], [7.684, 3.616, 9.169]]}}, "structure_relaxed_by_dft": {"cubic_cell_side_angstrom": 10.749, "positions_angstrom": {"O": [[0.426, 7.077, 1.501], [1.138, 9.672, 2.351], [5.919, 1.896, 2.79], [4.732, 10.381, 5.76], [7.142, 1.874, 10.363], [0.126, 7.744, 7.55], [3.897, 4.551, 4.414], [3.226, 1.186, 8.17], [8.409, 7.315, 1.277], [8.254, 10.023, 9.761], [0.082, 4.092, 1.959], [8.211, 7.56, 8.202], [6.748, 9.338, 4.066], [6.799, 6.515, 5.862], [3.9, 8.976, 3.013], [5.544, 4.478, 1.288], [8.159, 4.733, 1.628], [2.71, 3.143, 6.403], [8.527, 2.118, 7.991], [4.681, 5.216, 7.554], [4.203, 7.303, 5.408], [3.226, 0.558, 1.157], [1.342, 1.976, 10.491], [7.867, 4.823, 7.546], [2.41, 8.401, 0.379], [10.314, 8.524, 10.081], [3.183, 6.15, 2.248], [8.768, 6.185, 4.016], [0.408, 1.964, 6.51], [9.152, 3.233, 5.053], [10.119, 5.38, 6.394], [8.738, 10.163, 6.647], [1.962, 5.159, 0.056], [7.276, 1.152, 5.098], [10.408, 5.693, 9.864], [6.785, 5.418, 9.762], [5.582, 2.537, 6.762], [1.735, 10.51, 5.09], [9.407, 3.128, 10.257], [6.185, 6.798, 2.963], [9.172, 9.469, 2.808], [5.494, 7.622, 0.626], [1.051, 3.484, 4.524], [4.097, 3.191, 9.814], [1.933, 5.854, 6.415], [10.065, 0.283, 0.666], [4.471, 10.141, 9.823], [9.939, 8.42, 5.057], [2.729, 6.938, 9.125], [1.032, 1.533, 2.96], [6.28, 10.578, 7.909], [1.761, 8.104, 4.349], [5.121, 7.795, 8.221], [6.546, 4.209, 4.566], [10.518, 0.225, 8.627], [6.959, 10.006, 1.335], [8.571, 1.902, 2.316], [1.128, 3.592, 8.531], [9.903, 0.828, 4.491], [2.921, 8.905, 7.064], [2.922, 3.38, 1.985], [3.788, 1.671, 4.293], [0.614, 5.904, 3.84]], "Sn": [[5.668, 2.365, 4.781], [6.56, 6.405, 7.98], [1.974, 1.719, 5.042], [4.371, 10.206, 7.785], [5.786, 8.72, 2.352], [9.093, 1.208, 9.777], [0.04, 9.875, 4.006], [0.462, 3.87, 10.444], [0.459, 7.014, 5.619], [1.24, 0.591, 1.206], [4.11, 3.239, 7.798], [2.185, 7.913, 2.288], [6.79, 6.046, 0.948], [9.746, 5.868, 2.264], [3.37, 9.173, 5.021], [2.208, 4.725, 3.342], [3.736, 4.546, 0.594], [1.047, 7.14, 10.212], [10.081, 2.613, 3.298], [0.893, 4.034, 6.63], [9.042, 1.395, 6.241], [5.333, 5.883, 4.517], [9.53, 9.159, 8.218], [8.196, 4.942, 5.529], [3.475, 6.884, 7.315], [8.985, 9.227, 0.805]], "Zn": [[6.385, 0.003, 9.936], [3.584, 1.246, 10.164], [9.525, 6.115, 8.236], [7.136, 2.894, 1.433], [8.2, 8.065, 4.141], [1.225, 1.472, 8.367], [4.111, 8.186, 10.115], [7.599, 0.382, 3.114], [6.772, 10.175, 6.039], [4.05, 1.758, 2.359], [7.665, 3.603, 9.16]]}}, "run_times": ["r²SCAN response to a field in our DFT code, 4 runs (98 to 100 atoms): 26 to 36 s each on one H100."]}